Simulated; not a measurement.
{"formula": "Cs2GaVCl6", "space_group": "Fm-3m", "property": "magnetic ground state among collinear orders", "method": {"name": "r²SCAN+U+rVV10 (U = 1 eV on V)", "program": "dft", "known_error": "On oxides and halides with a U in our tests, it told rightly whether a magnet has a net moment or is an antiferromagnet in 158 of 184, missed measured ordered moments by 0.3 μB on average, and gave an order to 10 of 11 that really have none. Its competing phases and elements may have used any of our builds. Put on one zero, their energies agreed within 0.13 meV per atom in nine of ten, but about one magnetic run in fifty ended in another state."}, "notes": ["The moments are spins alone, and a site's is that within a sphere whose radius is about 0.4 of its atom's shortest bond.", "In our tests on five chlorides and bromides, the gap in r²SCAN with a U was up to 1.5 eV too narrow."], "caution": "Some of these results are doubtful; see the notes after them.", "structure": {"cell": {"a": 10.442}, "sites": [["Cs", "8c", 0.25, 0.25, 0.25], ["Ga", "4a", 0, 0, 0], ["V", "4b", 0.5, 0.5, 0.5], ["Cl", "24e", 0.2703, 0, 0]], "relaxed_in": "r²SCAN+U+rVV10 (U = 1 eV on V)", "starting_structure": "a calculated one from the Alexandria database"}, "values": {"magnetic_order": "antiferromagnetic", "kind_of_order_is_decided_in_this_method": true, "net_moment_μB_per_formula_unit": 0.0, "site_moments_μB": {"V": [1.78, -1.78]}, "list_of_orders": [{"order": "the ground state's order (spins opposed in half of the V–V pairs at 7.38 Å)", "energy_meV_per_magnetic_atom": -2.6}, {"order": "spins opposed in 2/3 of the V–V pairs at 7.38 Å", "energy_meV_per_magnetic_atom": -1.2}, {"order": "parallel spins", "energy_meV_per_magnetic_atom": 0}, {"order": "no moments", "energy_meV_per_magnetic_atom": 1939}]}, "ground_state": {"method": "r²SCAN+U+rVV10", "program": "dft", "energy_above_hull_meV_per_atom": 126}, "notes_on_the_results": {"notes": ["By their coarse meshes of k-points, the list's energies can be several meV off.", "Spins are opposed in half of the V–V pairs at 7.38 Å and in all at 10.44 Å. The spins form alternating (111) layers, 6.0 Å apart. With its spins parallel, the net moment is 2.00 μB per formula unit, which counts the spin outside the spheres too.", "This is the lowest state found from four collinear starts. The list's distances and energies, per V, are from rougher runs with fewer k-points, on the structure relaxed from parallel spins. With the full k-points, and relaxed only where that promised a gain, this state lies 2.6 meV per V below parallel spins. Relaxing this order promised next to no gain, so its structure is the one to which the parallel start relaxed.", "The electrons with a U may settle in several states, and this is the lowest that a search found in this cell. The orbitals with a U have less symmetry than the starting structure, and the atoms were free to follow. A run that starts from free atoms' orbitals, with high parallel spins, ends instead in a metal. That lies 49 meV per atom above the lowest state that a search of the orbitals finds, with both on a starting guess that a learned potential had relaxed and DFT hadn't."]}}